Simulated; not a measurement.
{"formula": "KCaMoCl6", "space_group": "P-31c", "property": "effective masses", "method": {"name": "r²SCAN+U+rVV10 without spin–orbit coupling or phonons, as the bare bands' conductivity masses, averaged over each edge's carriers at 300 K", "program": "The DFT code and BoltzTraP2 26.3.1"}, "notes": ["A carrier's mass is the harmonic mean over directions.", "The distance to the next band is the least at one k-point, among the states within 0.1 eV of the edge.", "A density-of-states mass is that of one band with both spins which would hold as many carriers.", "The moments are held in their order, which a real crystal may have lost at 300 K. Another order, even of nearly the same energy, can halve or double a heavy mass.", "These masses can depend strongly on the U, and with the same U two codes differed by a quarter in one of our tests. Real carriers in such a crystal may hop as small polarons, which are left out.", "Coordinates of k are in the reciprocal axes of the conventional cell.", "The remaining notes are on the crystal's structure and ground state.", "r²SCAN+U+rVV10 can choose the wrong magnetic order, or give one to a crystal that really has none."], "caution": "Some of these results are doubtful; see the notes after them.", "structure": {"cell": {"a": 6.783, "c": 13.025}, "sites": [["K", "2b", 0, 0, 0], ["Ca", "2c", "1/3", "2/3", 0.25], ["Mo", "2d", "2/3", "1/3", 0.25], ["Cl", "12i", 0.0277, 0.3788, 0.639]], "relaxed_in": "r²SCAN+U+rVV10 (U = 2.7 eV on Mo)", "starting_structure": "a calculated one from the Alexandria database"}, "values": {"electron_mass_mₑ": 20, "electron_masses_by_direction_mₑ": {"in the ab plane": 16, "along c": 38}, "electron_density_of_states_mass_mₑ": 16, "effective_density_of_conduction_states_at_300_K_per_cm3": 1.6e+21, "conduction_bottom_at": "near k = (0.26, 0.26, 0.04)", "distance_to_the_next_conduction_band_of_its_spin_eV": 0.0, "distance_to_the_conduction_bottom_of_the_other_spin_eV": 0.39, "hole_mass_mₑ": 5.8, "hole_masses_by_direction_mₑ": {"in the ab plane": 7.4, "along c": 4.0}, "hole_density_of_states_mass_mₑ": 9.1, "effective_density_of_valence_states_at_300_K_per_cm3": 6.9e+20, "valence_top_at": "near k = (0.53, −0.06, 0.34)", "distance_to_the_next_valence_band_of_its_spin_eV": 0.0, "distance_to_the_valence_top_of_the_other_spin_eV": 0.99}, "ground_state": {"method": "r²SCAN+U+rVV10", "program": "dft", "energy_above_hull_meV_per_atom": 14, "magnetic_order": "ferromagnetic", "kind_of_order_is_decided_in_this_method": false}, "notes_on_the_results": {"notes": ["The conduction band comes within 0.02 eV of its bottom at a point near k = (0.5, −0.22, 0.33) too.", "The valence band comes within 0.02 eV of its top at a point near k = (0.5, −0.22, 0.33) too.", "HSE06 puts the conduction bottom at M, so the electrons' masses may differ from these.", "A check of the slopes at some points suggests that the interpolation makes the electrons about 13% too heavy.", "The remaining notes are on the crystal's structure and ground state.", "The magnetic order is undecided, since the lowest states are too close to rank with confidence.", "The gap depends on the order: in r²SCAN+U+rVV10 and on the same k-points, another state, with opposed spins and no net moment, has a gap that is 0.07 eV wider.", "The gap in r²SCAN+U+rVV10 may be too narrow, but a U on Mo or W can also open a gap in a crystal that is really a metal."], "on_the_method": {"known_error": "We have no test on magnets or on bands as narrow as its electrons' and holes', whose masses depend strongly on the functional and the U, and whose real carriers often hop as small polarons."}}, "run_times": {"this_property": ["r²SCAN+U+rVV10 single point with band energies, 6 runs (18 atoms, 75 k-points, spin-polarised): from 14 s (bands at 2 k-points) to 2.8 min (bands at 320 k-points) on 16 vCPUs, summing to 6.0 min.", "BoltzTraP2, band interpolation and Boltzmann transport (18 atoms, 16 bands, 203 irreducible k-points): 7 s on 4 vCPUs (AMD EPYC).", "Together these used 96 vCPU-minutes."]}}